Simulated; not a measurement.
{"material": "ScRe₂ on GaSb(110)", "family": "metallic compounds on III–V and II–VI semiconductors", "design": {"semiconductor": "GaSb", "face": "(110)", "contact": "ScRe2"}, "name": "ScRe₂ on GaSb(110)", "semiconductor": "GaSb", "semiconductor_face": "(110)", "contact": "ScRe2", "contact_structure": "relaxed from COD 1522214", "contact_space_group": "P6_3/mmc", "spin": "none, so any magnetic order is left out", "terminating_element": null, "segregated_element": null, "method": "Periodic cells of alternating semiconductor and contact, each with two interfaces and its own orientation of the contact, which takes the strain. The learned potential PET-MAD chose each cell's endings and arrangement. Our DFT code then relaxed all but the semiconductor's middle in r²SCAN (PAW, 480 eV). A barrier joins r²SCAN's Fermi level to the bulk's HSE06 band edges through the electrostatic potential in that middle, with spin–orbit coupling in the valence edge. It and the interface energy are means of the cell's two interfaces. The interface energy is against the bulk semiconductor and the strained contact, whose strain energy is the learned potential's, at the chemical potentials given, which are in the middle of any range that is left free, and against the pure element for any added atoms. That with no reservoir has each cell at the potentials that favour it least, of those that the two crystals allow. A relaxation has settled once its forces are under 0.12 eV/Å and the next step promises under 0.03 eV, or once they are under 0.35 eV/Å and two steps have gained under 0.03 eV.", "check_against_measurements": {"summary": "This method failed its comparison with measurements on such contacts. Against 47 published barriers of cleanly laid contacts on III–V crystals, nearly all pure metals and two on an antimony-covered face, it was 0.30 eV off (root mean square), and 0.19 eV too low on average. The difference between two contacts on one crystal was 0.22 eV off, which is worse than the 0.17 eV of predicting none, though the difference between two semiconductors under one metal did beat that. These compounds, the ordered alloys and interface energies are unchecked. So these values are this method's, and aren't known to be a real contact's.", "properties": {}}, "notes": ["with one cell, the barrier is that of the arrangement found, and another search could give a different one", "every interface is clean and at 0 K; the search lets the outer 3 to 4 Å of each crystal mix, which for a reactive metal can take up most or all of the contact, as that may be only 11 Å thick", "the search is short and can miss the lowest arrangement, and the barriers have no image lowering or band bending", "the k-mesh is shifted to leave out the zone's centre, so states at a band's very edge aren't sampled; a negative barrier means that the Fermi level lies in the band, and its size is rough", "VASP supplied the band edges' small steps from the k-mesh to the true extrema, and the spin–orbit shift"], "caution": "Some of these results are doubtful; see the notes after them.", "electron_barrier_eV": 0.12, "hole_barrier_eV": 0.42, "hse06_band_gap_eV": 0.54, "interface_energy_J_per_m2": 0.5, "interface_energy_with_no_reservoir_J_per_m2": 0.87, "values_are": "means over the cells", "cells_without_a_result": 0, "barrier_standard_error_eV": 0.14, "barrier_standard_error_is": "from the 0.14 eV by which such a contact's cells usually scatter", "chemical_potentials_against_the_elements_eV": {"Ga": -0.23, "Sb": -0.23, "Sc": -0.59, "Re": -0.3}, "cells": [{"contact_face": "(10-11)", "contact_strains_percent": [6.8, -2.6], "area_angstrom2": 106.4, "formula": "Ga48Re54Sb49Sc35", "electron_barrier_eV": 0.12, "hole_barrier_eV": 0.42, "interface_energy_J_per_m2": 0.5, "k_mesh": [4, 4, 1], "largest_force_eV_per_angstrom": 0.109, "relaxation_settled": true, "thickest_mixed_layer_angstrom": 1.1, "contact_atoms": 89, "contact_atoms_over_3.6_angstrom_from_the_semiconductors": 58, "structure_from_the_learned_potential": {"lattice_angstrom": [[8.672, 6.132, 0.0], [-8.672, 6.132, 0.0], [-2.183, -4.104, 40.643]], "species": ["Re", "Re", "Re", "Re", "Re", "Re", "Sc", "Sc", "Sc", "Sc", "Re", "Re", "Re", "Re", "Re", "Re", "Sc", "Sc", "Sc", "Sc", "Ga", "Ga", "Sb", "Ga", "Sb", "Ga", "Sc", "Sb", "Sc", "Sb", "Sb", "Ga", "Sb", "Ga", "Sb", "Sb", "Ga", "Ga", "Sb", "Sb", "Ga", "Ga", "Ga", "Ga", "Sb", "Sb", "Sb", "Sb", "Sb", "Sb", "Ga", "Ga", "Ga", "Ga", "Sb", "Sb", "Sb", "Sb", "Ga", "Ga", "Ga", "Ga", "Sb", "Sb", "Sb", "Sb", "Ga", "Ga", "Ga", "Ga", "Sb", "Sb", "Sb", "Sb", "Ga", "Ga", "Ga", "Ga", "Sb", "Sb", "Sb", "Sb", "Ga", "Ga", "Ga", "Ga", "Sb", "Sb", "Sb", "Sb", "Ga", "Ga", "Ga", "Ga", "Sb", "Sb", "Ga", "Ga", "Ga", "Sb", "Ga", "Sb", "Ga", "Sb", "Ga", "Ga", "Sb", "Ga", "Sb", "Sb", "Sc", "Sb", "Sb", "Ga", "Sb", "Ga", "Sb", "Sb", "Ga", "Ga", "Sc", "Sc", "Sc", "Re", "Re", "Sc", "Re", "Re", "Re", "Re", "Sc", "Sc", "Sc", "Sc", "Re", "Re", "Re", "Re", "Re", "Re", "Re", "Re", "Re", "Re", "Sc", "Sc", "Sc", "Sc", "Re", "Re", "Re", "Re", "Re", "Re", "Sc", "Sc", "Sc", "Sc", "Re", "Re", "Re", "Re", "Re", "Re", "Re", "Re", "Re", "Re", "Sc", "Sc", "Sc", "Sc", "Re", "Re", "Re", "Re", "Re", "Re", "Sc", "Sc", "Sc", "Sc", "Re", "Re", "Re", "Re"], "cartesian_positions_angstrom": [[-3.378, 5.306, -16.34], [0.969, 2.229, -16.304], [1.343, 4.89, -16.065], [-0.723, 6.387, -16.057], [-2.968, 7.959, -16.02], [3.603, 3.281, -16.003], [2.123, 7.709, -15.556], [6.507, 4.628, -15.442], [-1.383, 3.621, -14.918], [-5.676, 6.627, -14.794], [5.276, 7.274, -14.781], [0.918, 10.342, -14.553], [3.558, 5.376, -14.399], [-0.749, 8.382, -14.26], [-2.605, 6.223, -14.162], [1.735, 3.248, -14.109], [-4.556, 3.774, -14.039], [-0.164, 0.77, -13.917], [0.326, 5.901, -13.392], [-3.828, 8.98, -13.368], [5.52, 5.564, -12.736], [-0.944, 10.464, -12.716], [1.928, 8.206, -12.649], [-0.138, 3.321, -12.435], [-2.567, 2.109, -12.292], [-4.178, 5.979, -12.218], [-6.802, 4.931, -11.853], [2.285, 1.677, -11.881], [2.631, 4.778, -11.823], [-1.729, 7.419, -11.802], [0.11, 4.791, -10.007], [2.084, 9.088, -9.859], [-0.111, 10.739, -9.818], [-2.177, 3.235, -9.837], [-4.419, 4.715, -9.799], [4.531, 4.645, -9.733], [-2.136, 9.063, -9.711], [2.224, 3.135, -9.523], [-2.15, 1.624, -7.663], [2.197, 7.642, -7.648], [0.019, 6.121, -7.599], [8.615, 6.131, -7.594], [-4.361, 6.138, -7.562], [4.407, 6.163, -7.56], [-2.168, 7.602, -7.537], [-6.534, 7.621, -7.528], [-4.336, 4.599, -5.42], [0.0, 10.731, -5.42], [0.0, 4.599, -5.42], [4.336, 4.599, -5.42], [-2.168, 9.198, -5.42], [2.168, 3.066, -5.42], [2.168, 9.198, -5.42], [-2.168, 3.066, -5.42], [-2.168, 7.665, -3.252], [2.168, 1.533, -3.252], [2.168, 7.665, -3.252], [-2.168, 1.533, -3.252], [0.0, 0.0, -3.252], [4.336, 6.132, -3.252], [-4.336, 6.132, -3.252], [0.0, 6.132, -3.252], [0.0, 10.731, -1.084], [4.336, 4.599, -1.084], [-4.336, 4.599, -1.084], [0.0, 4.599, -1.084], [2.168, 3.066, -1.084], [-2.168, 3.066, -1.084], [-2.168, 9.198, -1.084], [2.168, 9.198, -1.084], [2.168, 1.533, 1.084], [-2.168, 1.533, 1.084], [-2.168, 7.665, 1.084], [2.168, 7.665, 1.084], [4.336, 6.132, 1.084], [0.0, 6.132, 1.084], [-8.672, 6.132, 1.084], [-4.336, 6.132, 1.084], [4.336, 4.599, 3.252], [0.0, 4.599, 3.252], [0.0, 10.731, 3.252], [-4.336, 4.599, 3.252], [-2.168, 3.066, 3.252], [2.168, 9.198, 3.252], [2.168, 3.066, 3.252], [-2.168, 9.198, 3.252], [-2.168, 1.533, 5.42], [2.168, 7.665, 5.42], [2.168, 1.533, 5.42], [-2.168, 7.665, 5.42], [0.0, 6.132, 5.42], [-4.336, 6.132, 5.42], [4.336, 6.132, 5.42], [0.0, 0.0, 5.42], [-0.071, 10.691, 7.534], [-4.325, 4.57, 7.546], [-2.16, 3.098, 7.55], [2.171, 3.113, 7.568], [2.142, 9.226, 7.568], [0.009, 4.607, 7.613], [-2.167, 9.115, 7.634], [4.372, 4.601, 7.677], [8.555, 6.174, 9.586], [-6.492, 7.504, 9.574], [-4.146, 6.201, 9.586], [0.067, 6.093, 9.823], [2.089, 7.804, 9.829], [4.251, 6.11, 9.883], [-2.174, 1.752, 9.856], [-2.003, 7.781, 9.938], [4.144, 8.206, 11.781], [-0.188, 11.338, 12.054], [-4.232, 5.104, 12.041], [1.559, 1.668, 12.093], [0.638, 4.534, 12.112], [-1.83, 3.358, 12.237], [-3.874, 8.076, 12.525], [4.004, 5.37, 12.759], [-0.864, 8.662, 12.872], [1.279, 7.397, 12.825], [2.059, 10.12, 13.497], [6.418, 6.934, 13.582], [-1.604, 5.972, 13.958], [-3.525, 3.484, 14.152], [-7.863, 6.697, 14.219], [2.757, 3.009, 14.193], [3.305, 7.548, 14.419], [-1.013, 10.618, 14.561], [1.604, 5.583, 14.677], [-2.645, 8.668, 14.813], [-4.8, 6.233, 14.908], [-0.449, 3.134, 14.901], [0.413, 8.228, 15.571], [4.782, 5.145, 15.631], [3.283, 9.601, 16.109], [1.207, 11.067, 16.148], [5.518, 7.987, 16.152], [7.615, 6.514, 16.158], [-2.758, 4.509, 16.345], [1.59, 1.451, 16.418], [-2.372, 7.065, 16.676], [1.951, 4.061, 16.704], [-4.455, 8.575, 16.762], [-0.14, 5.502, 16.647], [-1.571, 9.924, 17.37], [2.747, 6.869, 17.294], [-5.089, 5.839, 17.984], [-0.746, 2.79, 17.966], [1.548, 9.539, 18.051], [5.892, 6.472, 18.091], [4.12, 4.414, 18.416], [-0.223, 7.469, 18.378], [2.364, 2.372, 18.75], [-1.97, 5.436, 18.714], [-8.315, 6.082, 18.813], [-3.983, 3.026, 18.792], [-3.137, 8.124, 19.473], [1.184, 5.075, 19.438], [-0.298, 9.482, 20.081], [4.032, 6.431, 20.061], [6.304, 4.875, 20.085], [1.949, 7.95, 20.058], [6.694, 7.472, 20.367], [2.351, 10.52, 20.369], [-5.915, 6.948, 20.675], [-1.607, 3.911, 20.64], [0.678, 2.351, 20.663], [-3.663, 5.418, 20.68], [3.511, 3.704, 21.275], [-0.834, 6.777, 21.274], [0.017, 11.882, 21.937], [4.346, 8.84, 21.93], [-1.993, 9.462, 22.014], [2.328, 6.406, 21.971], [0.544, 4.348, 22.302], [-3.744, 7.424, 22.358], [-1.207, 2.309, 22.662], [-5.515, 5.369, 22.706], [5.449, 6.0, 22.731], [1.125, 9.061, 22.763], [1.95, 1.894, 23.409], [-2.381, 4.997, 23.428], [-3.815, 9.362, 24.046], [0.479, 6.344, 24.0], [2.686, 4.758, 23.988], [-1.554, 7.79, 24.108]]}, "structure_relaxed_in_r2scan": {"lattice_angstrom": [[8.672, 6.132, 0.0], [-8.672, 6.132, 0.0], [-2.187, -4.317, 40.672]], "species": ["Re", "Re", "Re", "Re", "Re", "Re", "Sc", "Sc", "Sc", "Sc", "Re", "Re", "Re", "Re", "Re", "Re", "Sc", "Sc", "Sc", "Sc", "Ga", "Ga", "Sb", "Ga", "Sb", "Ga", "Sc", "Sb", "Sc", "Sb", "Sb", "Ga", "Sb", "Ga", "Sb", "Sb", "Ga", "Ga", "Sb", "Sb", "Ga", "Ga", "Ga", "Ga", "Sb", "Sb", "Sb", "Sb", "Sb", "Sb", "Ga", "Ga", "Ga", "Ga", "Sb", "Sb", "Sb", "Sb", "Ga", "Ga", "Ga", "Ga", "Sb", "Sb", "Sb", "Sb", "Ga", "Ga", "Ga", "Ga", "Sb", "Sb", "Sb", "Sb", "Ga", "Ga", "Ga", "Ga", "Sb", "Sb", "Sb", "Sb", "Ga", "Ga", "Ga", "Ga", "Sb", "Sb", "Sb", "Sb", "Ga", "Ga", "Ga", "Ga", "Sb", "Sb", "Ga", "Ga", "Ga", "Sb", "Ga", "Sb", "Ga", "Sb", "Ga", "Ga", "Sb", "Ga", "Sb", "Sb", "Sc", "Sb", "Sb", "Ga", "Sb", "Ga", "Sb", "Sb", "Ga", "Ga", "Sc", "Sc", "Sc", "Re", "Re", "Sc", "Re", "Re", "Re", "Re", "Sc", "Sc", "Sc", "Sc", "Re", "Re", "Re", "Re", "Re", "Re", "Re", "Re", "Re", "Re", "Sc", "Sc", "Sc", "Sc", "Re", "Re", "Re", "Re", "Re", "Re", "Sc", "Sc", "Sc", "Sc", "Re", "Re", "Re", "Re", "Re", "Re", "Re", "Re", "Re", "Re", "Sc", "Sc", "Sc", "Sc", "Re", "Re", "Re", "Re", "Re", "Re", "Sc", "Sc", "Sc", "Sc", "Re", "Re", "Re", "Re"], "cartesian_positions_angstrom": [[-3.398, 5.383, -16.348], [0.958, 2.316, -16.32], [1.344, 4.945, -16.072], [-0.743, 6.448, -16.052], [-2.958, 7.976, -16.025], [3.598, 3.368, -16.0], [2.078, 7.811, -15.602], [6.432, 4.719, -15.475], [-1.387, 3.698, -14.93], [-5.691, 6.694, -14.797], [5.19, 7.335, -14.715], [0.846, 10.432, -14.654], [3.515, 5.395, -14.403], [-0.807, 8.46, -14.372], [-2.6, 6.26, -14.116], [1.748, 3.261, -14.071], [-4.552, 3.832, -14.106], [-0.207, 0.816, -13.958], [0.384, 5.964, -13.46], [-3.822, 8.954, -13.375], [5.479, 5.574, -12.682], [-1.027, 10.481, -12.8], [2.506, 7.852, -12.668], [-0.134, 3.402, -12.464], [-2.494, 2.146, -12.285], [-4.232, 5.953, -12.232], [-6.841, 4.742, -12.019], [2.251, 1.609, -11.88], [2.61, 4.759, -11.779], [-1.589, 7.488, -11.862], [0.083, 4.752, -9.968], [2.121, 9.069, -9.883], [-0.102, 10.762, -9.867], [-2.24, 3.259, -9.787], [-4.434, 4.759, -9.808], [4.533, 4.64, -9.715], [-2.118, 9.072, -9.727], [2.241, 3.08, -9.534], [-2.159, 1.614, -7.647], [2.182, 7.668, -7.63], [0.026, 6.118, -7.594], [8.604, 6.095, -7.634], [-4.361, 6.137, -7.559], [4.378, 6.174, -7.558], [-2.164, 7.606, -7.549], [-6.546, 7.606, -7.51], [-4.336, 4.599, -5.42], [0.0, 10.731, -5.42], [0.0, 4.599, -5.42], [4.336, 4.599, -5.42], [-2.168, 9.198, -5.42], [2.168, 3.066, -5.42], [2.168, 9.198, -5.42], [-2.168, 3.066, -5.42], [-2.168, 7.665, -3.252], [2.168, 1.533, -3.252], [2.168, 7.665, -3.252], [-2.168, 1.533, -3.252], [0.0, 0.0, -3.252], [4.336, 6.132, -3.252], [-4.336, 6.132, -3.252], [0.0, 6.132, -3.252], [0.0, 10.731, -1.084], [4.336, 4.599, -1.084], [-4.336, 4.599, -1.084], [0.0, 4.599, -1.084], [2.168, 3.066, -1.084], [-2.168, 3.066, -1.084], [-2.168, 9.198, -1.084], [2.168, 9.198, -1.084], [2.168, 1.533, 1.084], [-2.168, 1.533, 1.084], [-2.168, 7.665, 1.084], [2.168, 7.665, 1.084], [4.336, 6.132, 1.084], [0.0, 6.132, 1.084], [-8.672, 6.132, 1.084], [-4.336, 6.132, 1.084], [4.336, 4.599, 3.252], [0.0, 4.599, 3.252], [0.0, 10.731, 3.252], [-4.336, 4.599, 3.252], [-2.168, 3.066, 3.252], [2.168, 9.198, 3.252], [2.168, 3.066, 3.252], [-2.168, 9.198, 3.252], [-2.168, 1.533, 5.42], [2.168, 7.665, 5.42], [2.168, 1.533, 5.42], [-2.168, 7.665, 5.42], [0.0, 6.132, 5.42], [-4.336, 6.132, 5.42], [4.336, 6.132, 5.42], [0.0, 0.0, 5.42], [-0.079, 10.679, 7.51], [-4.331, 4.582, 7.537], [-2.171, 3.094, 7.553], [2.168, 3.092, 7.581], [2.144, 9.229, 7.569], [0.01, 4.597, 7.599], [-2.174, 9.098, 7.648], [4.364, 4.595, 7.671], [8.53, 6.19, 9.545], [-6.509, 7.513, 9.597], [-4.116, 6.222, 9.588], [0.084, 6.077, 9.813], [2.083, 7.81, 9.808], [4.25, 6.151, 9.856], [-2.188, 1.764, 9.868], [-1.965, 7.796, 9.967], [4.127, 8.258, 11.802], [-0.113, 11.38, 12.047], [-4.34, 5.123, 12.045], [1.506, 1.813, 12.097], [0.658, 4.587, 12.131], [-1.778, 3.374, 12.282], [-3.903, 8.061, 12.546], [4.057, 5.396, 12.78], [-0.838, 8.733, 12.811], [1.28, 7.483, 12.872], [2.052, 10.173, 13.557], [6.458, 6.973, 13.586], [-1.561, 6.027, 14.011], [-3.497, 3.548, 14.121], [-7.877, 6.77, 14.2], [2.749, 3.076, 14.247], [3.346, 7.626, 14.445], [-0.959, 10.659, 14.578], [1.589, 5.66, 14.697], [-2.615, 8.707, 14.786], [-4.788, 6.247, 14.947], [-0.459, 3.156, 14.931], [0.442, 8.287, 15.596], [4.803, 5.156, 15.664], [3.296, 9.624, 16.116], [1.184, 11.143, 16.166], [5.517, 8.059, 16.132], [7.636, 6.553, 16.178], [-2.735, 4.548, 16.398], [1.586, 1.472, 16.443], [-2.366, 7.118, 16.688], [1.973, 4.045, 16.765], [-4.447, 8.6, 16.781], [-0.086, 5.524, 16.645], [-1.547, 9.956, 17.402], [2.78, 6.898, 17.337], [-5.077, 5.872, 18.011], [-0.744, 2.808, 18.004], [1.574, 9.554, 18.069], [5.894, 6.493, 18.079], [4.139, 4.43, 18.432], [-0.214, 7.472, 18.372], [2.357, 2.358, 18.801], [-1.959, 5.434, 18.737], [-8.322, 6.069, 18.832], [-3.991, 3.017, 18.795], [-3.164, 8.081, 19.486], [1.176, 5.026, 19.464], [-0.276, 9.433, 20.083], [4.049, 6.4, 20.074], [6.307, 4.815, 20.099], [1.949, 7.901, 20.07], [6.669, 7.398, 20.374], [2.362, 10.468, 20.396], [-5.919, 6.901, 20.702], [-1.607, 3.854, 20.669], [0.633, 2.286, 20.692], [-3.687, 5.353, 20.687], [3.527, 3.643, 21.293], [-0.819, 6.716, 21.29], [0.017, 11.782, 21.965], [4.349, 8.74, 21.958], [-2.008, 9.365, 22.019], [2.332, 6.304, 21.982], [0.554, 4.27, 22.343], [-3.768, 7.305, 22.378], [-1.198, 2.185, 22.662], [-5.544, 5.249, 22.732], [5.438, 5.871, 22.741], [1.096, 8.929, 22.779], [1.907, 1.769, 23.403], [-2.43, 4.849, 23.402], [-3.863, 9.259, 24.072], [0.472, 6.212, 24.018], [2.704, 4.603, 24.006], [-1.618, 7.668, 24.098]]}}], "notes_on_the_results": {"notes": ["at electron barriers under 0.20 eV the Fermi level is inside r²SCAN's own conduction band, whose electrons may hold the barrier up", "the search could add or remove atoms at the chemical potentials given, as if from a reservoir, and the interface energy includes what that gained; had the two crystals been their only source, with pure elements left over, the same cells would give 0.87 J/m², or less if those elements reacted in turn", "the calculated gap is 0.2 to 0.4 eV narrower than the measured one"]}, "run_times": ["structure search with the learned potential PET-MAD, 2 runs (186 to 231 atoms): 1,382 to 1,601 s each on 16 vCPUs (AMD EPYC).", "r²SCAN relaxation in our DFT code (186 atoms): 352 s on 60 vCPUs (AMD EPYC).", "r²SCAN single point in our DFT code (186 atoms): 1,261 s on 60 vCPUs (AMD EPYC)."]}